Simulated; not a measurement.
{"material": "amorphous C₆₉B₁₆Si₁₅ at 2.917 g/cm³", "nominal_atomic_percent": {"B": 16.0, "C": 69.0, "Si": 15.0}, "how_its_cells_were_made": "Learned potentials (NEPs) cooled 6 melts of about 100 atoms (starting temperature 4300 to 4600 K) at 9.3 to 620 K/ps, at the stated density. Of several coolings of each, the amorphous one of lowest energy was annealed by the learned potential PET-MAD. The amorphous ones were 5 from NEP89 and 1 from the NEP fitted to PBEsol. VASP, in r²SCAN+rVV10 without spin, then relaxed each glass's atoms at 0 K. Springs hindered gas molecules from forming while it was hot, and where there is Si they also hinder any O from bonding to C or H. The density is an input. So fast a quench leaves far more dangling bonds than a real film has, and the composition may really crystallise or unmix.", "cell": "Number 4 of 4. One cell's values scatter about the glass's.", "atoms_in_the_cell": {"B": 16, "C": 69, "Si": 15}, "structure": {"method": "A learned potential's quench, last relaxed in r²SCAN+rVV10 by our DFT code.", "cubic_cell_side_angstrom": 9.322, "positions_angstrom": {"B": [[7.51, 6.96, 4.95], [9.1, 8.33, 8.31], [5.74, 1.69, 8.09], [0.07, 3.9, 3.97], [1.39, 6.58, 6.84], [4.84, 3.67, 2.38], [4.72, 5.52, 8.52], [3.71, 2.82, 4.23], [2.13, 3.29, 1.93], [9.0, 4.99, 7.57], [8.16, 3.03, 5.14], [0.18, 5.89, 9.1], [2.01, 9.28, 4.54], [3.11, 2.02, 7.46], [5.06, 7.08, 8.75], [6.54, 0.82, 0.75]], "C": [[5.49, 2.09, 3.98], [0.48, 2.59, 0.15], [2.61, 3.36, 6.9], [4.21, 9.24, 0.1], [3.1, 8.57, 5.42], [2.9, 8.99, 0.69], [4.99, 9.02, 3.83], [6.86, 0.7, 7.53], [6.32, 3.15, 8.04], [5.01, 7.29, 1.86], [0.08, 1.39, 3.67], [0.55, 5.07, 1.04], [3.88, 4.21, 3.42], [7.7, 7.82, 7.62], [0.82, 1.39, 8.75], [2.24, 0.57, 1.53], [3.09, 7.1, 4.87], [4.38, 1.11, 7.27], [0.78, 7.99, 7.04], [4.53, 6.68, 4.41], [1.34, 1.36, 4.55], [7.65, 3.32, 1.39], [6.83, 1.01, 2.4], [1.77, 8.34, 3.41], [4.29, 9.3, 5.05], [1.11, 8.89, 2.21], [7.94, 9.3, 2.39], [2.11, 5.93, 2.8], [4.17, 9.03, 7.86], [5.11, 8.14, 0.59], [2.51, 4.5, 3.0], [7.04, 4.07, 5.29], [6.08, 3.21, 3.23], [9.16, 7.4, 0.3], [1.23, 6.15, 1.79], [4.07, 2.18, 0.88], [8.48, 2.44, 3.7], [6.45, 8.68, 0.24], [4.52, 3.59, 0.9], [6.2, 4.5, 4.1], [1.03, 7.58, 1.24], [5.28, 8.04, 7.51], [6.27, 6.46, 1.64], [2.45, 6.21, 5.83], [2.29, 7.1, 3.62], [7.93, 0.85, 6.59], [5.01, 5.34, 6.98], [1.25, 3.71, 0.71], [4.87, 2.37, 5.26], [4.93, 1.23, 0.32], [2.35, 7.74, 0.53], [8.4, 2.54, 0.4], [1.16, 5.59, 7.99], [1.57, 3.63, 3.76], [7.3, 2.5, 2.65], [1.89, 1.14, 7.78], [4.65, 5.1, 4.36], [8.61, 2.17, 6.44], [9.03, 0.52, 8.79], [3.76, 4.71, 0.17], [2.23, 2.48, 4.15], [6.59, 8.67, 8.01], [7.92, 1.26, 0.07], [4.53, 1.12, 5.85], [5.72, 0.85, 3.38], [6.27, 5.83, 0.18], [4.9, 7.69, 3.31], [9.22, 0.32, 2.72], [2.8, 1.88, 1.58]], "Si": [[5.66, 6.89, 6.0], [2.41, 8.79, 7.19], [8.51, 5.23, 5.56], [6.21, 3.96, 0.32], [7.04, 5.97, 3.24], [7.63, 7.82, 1.29], [8.5, 8.36, 6.05], [8.16, 3.23, 7.86], [8.6, 4.68, 2.31], [2.26, 4.28, 8.52], [1.16, 2.13, 6.34], [3.52, 4.8, 6.0], [3.6, 6.42, 0.81], [7.64, 6.21, 8.31], [5.76, 3.74, 6.46]]}}, "density": {"method": "It's an input.", "g_per_cm3": 2.92}, "pressure": {"method": "The static pressure at that density, in r²SCAN+rVV10 by our DFT code.", "known_error": "It was within 1.5 GPa of VASP's in 19 films. It depends on the quench, and isn't a prediction of a deposited film's stress.", "caution": "Some of these results are doubtful; see the notes after them.", "gpa": 11.6, "notes_on_the_results": {"caution": ["At this density the quenched network is strongly compressed, so the values below aren't those of a film that is free of stress."]}}, "thermal_conductivity": {"method": "Calculated by the harmonic theory of Allen and Feldman, in r²SCAN+rVV10 without spin, by our plane-wave PAW DFT code. That relaxed the cell's atoms again at its volume, to 0.003 eV/Å, and found its force constants by perturbation theory, at 500 eV and the k-point (¼, ¼, ¼). They were interpolated to 4×4×4 wavevectors. The long-ranged forces of the Born charges are left out in this cell, where the filled and empty levels at that k-point, which may be a defect's, lie within 0.5 eV, and the levels there are smeared by 0.05 eV. A mode's diffusivity sums its couplings to the others by the heat flux, and we gave that sum's delta function a Gaussian's standard deviation of 2.4 meV, which is four spacings of the lower half of the modes. The modes have Bose–Einstein statistics, and the structure is frozen at every temperature. Anharmonicity, the long free paths of sound waves, any electrons' heat and a film's interfaces are left out.", "known_error": "It failed its check, and can read far too low. For 17 films of silicon nitride, silicon and carbon at room temperature, it gave a median 0.7 of the measured value, and 0.4 to 1.0 for eight in ten. It told them apart no better than one constant does. Hydrogenated silicon came out at a third of the measured value, and a bulk diamond-like carbon at under a tenth. Three carbon films read 0.8 to 1.5 at room temperature, and 0.4 to 0.9 at 100 K.", "cautions": ["Some of these results are doubtful; see the notes after them."], "at_300_k_w_per_m_k": 1.48, "along_x_y_and_z_at_300_k_w_per_m_k": [1.45, 1.71, 1.27], "by_temperature_w_per_m_k": {"100 K": 0.432, "150 K": 0.758, "200 K": 1.05, "250 K": 1.29, "300 K": 1.48, "400 K": 1.74, "500 K": 1.91, "600 K": 2.02}, "notes_on_the_results": {"cautions": ["In this cell, halving or doubling the Gaussian changes the value at 100 K by 25%."]}}, "notes_on_the_results": {"remarks": ["A later test found crystallites, stacked sheets or a large hole in 2 of the relaxed cells, which are left out."]}, "run_times": ["r²SCAN+rVV10 relaxation, perturbation theory and Allen–Feldman sums in our DFT code (100 atoms): 335 s on 16 vCPUs (AMD EPYC)."]}